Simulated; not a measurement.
{"material": "amorphous Zr₀.₆La₀.₄O₁.₈ on Si₃Ge", "family": "amorphous insulators on silicon, germanium and other cubic channels", "design": {"channel": "Si3Ge", "host": "Zr", "guest": "La", "share": 0.4, "nitrogen": 0}, "what": "one periodic stack of amorphous Zr₀.₆La₀.₄O₁.₈ and Si₃Ge(001), with two interfaces", "formula": "La16Zr24Ge24O88Si64", "method": "A stack is periodic, with two abrupt interfaces on Si₃Ge(001), and has no native oxide, interlayer, hydrogen or fixed charge. The insulator has just enough extra anions to take the electrons of the faces' cut bonds. The channel is an unstrained, ordered cell of eight atoms, and not a random alloy. The insulator was melted and quenched between the faces by the learned potential PET-MAD, with every mass set to 25 u, under restraints that keep the channel whole, its back bonds free of anions, the anions apart and the film unpolarised. Then r²SCAN relaxed it for up to about eight steps at one k-point, with the channel's inner planes held, and lined up the two sides by the potentials at their atoms. The insulator's edges are medians over 6 cells of the glass alone, which PET-MAD quenched and r²SCAN relaxed. They are from PBE0 with 1/ε∞ of exact exchange, in one snapshot of PET-MAD's zero-point and 300 K vibrations. The channel's edges are HSE06's at r²SCAN's lattice, with the valence edge raised as spin–orbit coupling raises r²SCAN's. The code is our DFT code, but for the channel's lattice and spin–orbit shift and the glass's ε∞, which are VASP's.", "check_against_measurements": {"summary": "This method failed its check, against internal photoemission from one group on 12 channels and photoemission from seven groups on silicon. Between channels, a change in the insulator's conduction edge over the channel's valence edge was 0.68 eV off (root mean square), where 0.5 was allowed and predicting no change gives 0.70. A change of insulator was 0.69 eV off for electrons, against 0.64, and 0.87 for holes, against 0.92. Without silica, both were about twice as far off as predicting no change. Against internal photoemission, the conduction edges of insulators other than silica lay 0.5 eV too low on silicon, on average, and 0.5 eV too high on germanium. Barriers for holes were 0.7 eV too high on average, and Al₂O₃'s and HfO₂'s on silicon 0.9 to 2.3 eV too high. Nine of the alloy channels weren't compared, SiGe among them. The channel's gap, which the barrier for electrons subtracts, is unchecked, as are the density, the permittivity and the bonds.", "properties": {}}, "caveats": ["The potential feels no long-range field, and it sets where the ions near the interface end up, and so the interface's dipole. Melting eight pairs again in r²SCAN moved their mean barriers by up to 0.7 eV, and the standard errors leave that out.", "A stack has a gap if r²SCAN gives it over 0.3 eV at its one k-point. The others are averaged in, and the mean is unsound if they are the majority.", "By our own rule, a cell is partly crystallised if its cations' strongest Bragg peak is over half a perfect crystal's. Glassy ones have 0.15 to 0.4 of it, and some lie between.", "The hybrid's gaps of these glasses can miss those of real films by about 2 eV either way. Silica's is 9.9 eV against a measured 8.9 (Afanas'ev and Stesmans, 2000)."], "against_photoemission": "This very pair wasn't compared. In the check's ZrO₂ on Si, the insulator's conduction edge over the channel's valence edge is 0.57 eV below the median of 3 series of measurements (whose values span 1.0 eV), and the barrier for holes is 0.30 eV above the median of 3 series of measurements (whose values span 0.6 eV). This design may miss by another amount.", "this_stack": {"electron_barrier_ev": null, "hole_barrier_ev": null, "r2scan_gap_at_one_k_point_ev": 1.175}, "mean_of_all_stacks": {"electron_barrier_ev": null, "hole_barrier_ev": null, "percent_with_a_gap": 100.0}, "partly_crystallised": false, "strongest_bragg_peak_of_the_cations": 0.206, "mean_atom_of_the_channel_faces": {"bonds_to_insulator_anions": 2.062, "bonds_to_insulator_cations": 0.0, "bonds_along_the_face": 0.0, "share_with_under_four_bonds": 0.0}, "largest_force_left_ev_angstrom": 0.065, "quench_ps": 13.8, "structure_from_learned_potential": {"lattice_angstrom": [[10.99, 0.0, 0.0], [0.0, 10.99, 0.0], [0.0, 0.0, 31.148]], "sites_fractional": [["Si", 0.9716, 0.9844, 0.4439], ["Si", 0.2823, 0.2815, 0.4432], ["Si", 0.9733, 0.4848, 0.4488], ["Si", 0.2795, 0.7654, 0.439], ["Si", 0.4752, 0.9768, 0.4443], ["Si", 0.7751, 0.2722, 0.44], ["Si", 0.4919, 0.4842, 0.4415], ["Si", 0.7727, 0.7728, 0.4465], ["Ge", 0.1219, 0.3781, 0.4032], ["Si", 0.3771, 0.1267, 0.4005], ["Ge", 0.1231, 0.8746, 0.4018], ["Si", 0.3877, 0.6277, 0.3966], ["Ge", 0.6259, 0.3705, 0.3976], ["Si", 0.8809, 0.1295, 0.397], ["Ge", 0.6242, 0.8726, 0.4013], ["Si", 0.8814, 0.6324, 0.402], ["Si", 0.0052, 0.2521, 0.3537], ["Ge", 0.248, 0.0035, 0.3549], ["Si", 0.0018, 0.7503, 0.3545], ["Ge", 0.2503, 0.5026, 0.3547], ["Si", 0.499, 0.2467, 0.3534], ["Ge", 0.749, 0.0024, 0.3543], ["Si", 0.5062, 0.7518, 0.3526], ["Ge", 0.7536, 0.5057, 0.3549], ["Si", 0.1236, 0.1264, 0.3087], ["Si", 0.3764, 0.3736, 0.3087], ["Si", 0.1236, 0.6264, 0.3087], ["Si", 0.3764, 0.8736, 0.3087], ["Si", 0.6236, 0.1264, 0.3087], ["Si", 0.8764, 0.3736, 0.3087], ["Si", 0.6236, 0.6264, 0.3087], ["Si", 0.8764, 0.8736, 0.3087], ["Si", 0.9986, 0.0014, 0.2656], ["Si", 0.2514, 0.2486, 0.2656], ["Si", 0.9986, 0.5014, 0.2656], ["Si", 0.2514, 0.7486, 0.2656], ["Si", 0.4986, 0.0014, 0.2656], ["Si", 0.7514, 0.2486, 0.2656], ["Si", 0.4986, 0.5014, 0.2656], ["Si", 0.7514, 0.7486, 0.2656], ["Ge", 0.1236, 0.3736, 0.2215], ["Si", 0.3764, 0.1264, 0.2215], ["Ge", 0.1236, 0.8736, 0.2215], ["Si", 0.3764, 0.6264, 0.2215], ["Ge", 0.6236, 0.3736, 0.2215], ["Si", 0.8764, 0.1264, 0.2215], ["Ge", 0.6236, 0.8736, 0.2215], ["Si", 0.8764, 0.6264, 0.2215], ["Si", 0.9986, 0.2486, 0.1764], ["Ge", 0.2514, 0.0014, 0.1764], ["Si", 0.9986, 0.7486, 0.1764], ["Ge", 0.2514, 0.5014, 0.1764], ["Si", 0.4986, 0.2486, 0.1764], ["Ge", 0.7514, 0.0014, 0.1764], ["Si", 0.4986, 0.7486, 0.1764], ["Ge", 0.7514, 0.5014, 0.1764], ["Si", 0.1236, 0.1264, 0.1323], ["Si", 0.3764, 0.3736, 0.1323], ["Si", 0.1236, 0.6264, 0.1323], ["Si", 0.3764, 0.8736, 0.1323], ["Si", 0.6236, 0.1264, 0.1323], ["Si", 0.8764, 0.3736, 0.1323], ["Si", 0.6236, 0.6264, 0.1323], ["Si", 0.8764, 0.8736, 0.1323], ["Si", 0.0016, 0.9969, 0.0877], ["Si", 0.2562, 0.2489, 0.0893], ["Si", 0.9981, 0.5048, 0.0872], ["Si", 0.2453, 0.7569, 0.0891], ["Si", 0.5037, 0.9955, 0.0888], ["Si", 0.7515, 0.2512, 0.0902], ["Si", 0.4919, 0.5046, 0.0898], ["Si", 0.7579, 0.7488, 0.0871], ["Ge", 0.1309, 0.3777, 0.0452], ["Si", 0.3841, 0.124, 0.0464], ["Ge", 0.1074, 0.8551, 0.0401], ["Si", 0.3775, 0.6418, 0.046], ["Ge", 0.6143, 0.3707, 0.0493], ["Si", 0.8815, 0.1338, 0.0462], ["Ge", 0.6318, 0.8732, 0.042], ["Si", 0.8866, 0.6356, 0.0393], ["Si", 0.0289, 0.2303, 0.0032], ["Ge", 0.2422, 0.0052, 0.0044], ["Si", 0.9965, 0.7148, 0.9738], ["Ge", 0.2399, 0.5338, 0.9992], ["Si", 0.5158, 0.2339, 0.0012], ["Ge", 0.7373, 0.0345, 0.0], ["Si", 0.524, 0.7288, 0.9995], ["Ge", 0.7266, 0.5117, 0.0059], ["O", 0.5501, 0.7132, 0.7584], ["O", 0.6916, 0.0895, 0.7351], ["O", 0.049, 0.9991, 0.7061], ["O", 0.229, 0.6837, 0.4785], ["La", 0.0771, 0.1613, 0.6582], ["O", 0.9471, 0.2178, 0.7372], ["O", 0.0525, 0.8437, 0.6263], ["O", 0.5385, 0.5004, 0.5822], ["La", 0.8716, 0.7687, 0.8771], ["O", 0.7378, 0.2002, 0.4841], ["O", 0.1341, 0.1292, 0.9897], ["O", 0.3796, 0.5353, 0.7709], ["O", 0.891, 0.6538, 0.9435], ["O", 0.0147, 0.5162, 0.4993], ["Zr", 0.4377, 0.8888, 0.9039], ["Zr", 0.8631, 0.3811, 0.7394], ["Zr", 0.8712, 0.0384, 0.7214], ["Zr", 0.1213, 0.1673, 0.5302], ["Zr", 0.5699, 0.5203, 0.7603], ["La", 0.2665, 0.4098, 0.718], ["Zr", 0.9399, 0.409, 0.5526], ["O", 0.4458, 0.3033, 0.9632], ["La", 0.547, 0.4543, 0.9144], ["O", 0.8526, 0.396, 0.4542], ["Zr", 0.1351, 0.9449, 0.9042], ["O", 0.302, 0.9002, 0.7434], ["O", 0.3886, 0.2555, 0.7871], ["O", 0.1494, 0.4171, 0.8883], ["O", 0.6572, 0.1541, 0.8234], ["O", 0.1705, 0.4129, 0.7933], ["O", 0.1341, 0.1184, 0.887], ["O", 0.0428, 0.7512, 0.7205], ["O", 0.9814, 0.5223, 0.7394], ["La", 0.9116, 0.4404, 0.9139], ["O", 0.3739, 0.3017, 0.8725], ["Zr", 0.843, 0.1295, 0.5295], ["O", 0.6206, 0.1421, 0.982], ["O", 0.1741, 0.0769, 0.7917], ["O", 0.2706, 0.8329, 0.8809], ["Zr", 0.7183, 0.106, 0.896], ["O", 0.0254, 0.8932, 0.8571], ["O", 0.2473, 0.0326, 0.5393], ["La", 0.5621, 0.8369, 0.6871], ["O", 0.1693, 0.6831, 0.8], ["O", 0.285, 0.5698, 0.651], ["La", 0.477, 0.9578, 0.5545], ["O", 0.6902, 0.3449, 0.7671], ["O", 0.2754, 0.7678, 0.5712], ["O", 0.8438, 0.6471, 0.6576], ["O", 0.1202, 0.6237, 0.967], ["O", 0.8415, 0.0853, 0.6558], ["O", 0.738, 0.5514, 0.7295], ["O", 0.7273, 0.0287, 0.5636], ["Zr", 0.1483, 0.9187, 0.5766], ["Zr", 0.3226, 0.0874, 0.7549], ["O", 0.0203, 0.0652, 0.5734], ["Zr", 0.4039, 0.1498, 0.641], ["O", 0.0498, 0.7885, 0.5428], ["O", 0.0262, 0.6081, 0.87], ["O", 0.0027, 0.0531, 0.4896], ["La", 0.6711, 0.9516, 0.7969], ["La", 0.4246, 0.3481, 0.5474], ["O", 0.2872, 0.9876, 0.9483], ["O", 0.7263, 0.7116, 0.4914], ["O", 0.8463, 0.2296, 0.8737], ["O", 0.5254, 0.0257, 0.4894], ["La", 0.0744, 0.8782, 0.782], ["O", 0.9016, 0.3887, 0.8081], ["O", 0.2909, 0.5229, 0.5629], ["O", 0.4513, 0.0238, 0.8028], ["La", 0.3781, 0.747, 0.8033], ["O", 0.4627, 0.1183, 0.7049], ["Zr", 0.4136, 0.6568, 0.6102], ["O", 0.3861, 0.385, 0.4559], ["La", 0.2381, 0.2616, 0.9297], ["La", 0.0138, 0.1862, 0.8183], ["O", 0.3732, 0.8701, 0.4578], ["Zr", 0.6361, 0.6066, 0.5353], ["Zr", 0.1662, 0.6469, 0.5356], ["O", 0.8658, 0.886, 0.4592], ["O", 0.097, 0.3124, 0.5766], ["Zr", 0.3367, 0.4194, 0.8218], ["O", 0.0084, 0.3, 0.9585], ["O", 0.3085, 0.5064, 0.9477], ["O", 0.5098, 0.4121, 0.7118], ["O", 0.7414, 0.4911, 0.8725], ["O", 0.3923, 0.8082, 0.6463], ["O", 0.5605, 0.651, 0.6531], ["O", 0.5459, 0.4404, 0.8222], ["Zr", 0.6064, 0.2428, 0.7145], ["O", 0.7854, 0.8568, 0.722], ["O", 0.9675, 0.27, 0.5126], ["Zr", 0.8738, 0.6887, 0.722], ["O", 0.5191, 0.8076, 0.8569], ["O", 0.2526, 0.0328, 0.6304], ["O", 0.3229, 0.3124, 0.621], ["O", 0.7897, 0.0136, 0.9471], ["O", 0.2485, 0.2511, 0.4934], ["O", 0.5666, 0.004, 0.6332], ["Zr", 0.4821, 0.173, 0.8412], ["Zr", 0.0353, 0.5643, 0.8019], ["O", 0.4689, 0.1605, 0.5773], ["O", 0.7645, 0.3254, 0.6874], ["O", 0.614, 0.2741, 0.8873], ["O", 0.9073, 0.7039, 0.7958], ["O", 0.3453, 0.5725, 0.8615], ["O", 0.5809, 0.249, 0.647], ["O", 0.7555, 0.9537, 0.8637], ["O", 0.5436, 0.7392, 0.5632], ["O", 0.739, 0.4268, 0.9579], ["O", 0.0288, 0.8379, 0.945], ["La", 0.1968, 0.832, 0.6798], ["O", 0.6055, 0.6124, 0.9829], ["Zr", 0.1986, 0.5841, 0.8982], ["Zr", 0.1859, 0.4453, 0.6161], ["Zr", 0.7029, 0.1265, 0.6191], ["O", 0.0457, 0.5522, 0.5837], ["O", 0.1042, 0.379, 0.6675], ["O", 0.4729, 0.792, 0.9564], ["Zr", 0.7237, 0.3445, 0.8342], ["La", 0.9032, 0.7322, 0.5962], ["O", 0.5178, 0.0526, 0.8927], ["La", 0.6813, 0.4863, 0.6465], ["O", 0.8144, 0.2621, 0.5768], ["O", 0.5434, 0.5127, 0.4904], ["O", 0.8977, 0.0131, 0.7859], ["O", 0.2464, 0.2007, 0.7062], ["O", 0.7932, 0.5399, 0.5653]]}, "structure_after_r2scan": {"lattice_angstrom": [[10.99, 0.0, 0.0], [0.0, 10.99, 0.0], [0.0, 0.0, 31.148]], "sites_fractional": [["Si", 0.9676, 0.9825, 0.4416], ["Si", 0.2771, 0.2773, 0.4412], ["Si", 0.9695, 0.4819, 0.4464], ["Si", 0.2742, 0.7625, 0.4371], ["Si", 0.4685, 0.9756, 0.4443], ["Si", 0.7729, 0.269, 0.4384], ["Si", 0.4847, 0.481, 0.4391], ["Si", 0.7679, 0.7711, 0.4458], ["Ge", 0.1181, 0.3755, 0.4022], ["Si", 0.375, 0.1249, 0.3998], ["Ge", 0.1193, 0.873, 0.4007], ["Si", 0.3845, 0.6272, 0.3953], ["Ge", 0.623, 0.369, 0.3969], ["Si", 0.8788, 0.1284, 0.3955], ["Ge", 0.6195, 0.8727, 0.4016], ["Si", 0.8782, 0.6321, 0.4015], ["Si", 0.0034, 0.2505, 0.3526], ["Ge", 0.247, 0.0018, 0.3542], ["Si", 0.9993, 0.7486, 0.3537], ["Ge", 0.2486, 0.5006, 0.354], ["Si", 0.4972, 0.2452, 0.3527], ["Ge", 0.7469, 0.0003, 0.3538], ["Si", 0.5046, 0.7512, 0.352], ["Ge", 0.7525, 0.5043, 0.3544], ["Si", 0.1236, 0.1264, 0.3087], ["Si", 0.3764, 0.3736, 0.3087], ["Si", 0.1236, 0.6264, 0.3087], ["Si", 0.3764, 0.8736, 0.3087], ["Si", 0.6236, 0.1264, 0.3087], ["Si", 0.8764, 0.3736, 0.3087], ["Si", 0.6236, 0.6264, 0.3087], ["Si", 0.8764, 0.8736, 0.3087], ["Si", 0.9986, 0.0014, 0.2656], ["Si", 0.2514, 0.2486, 0.2656], ["Si", 0.9986, 0.5014, 0.2656], ["Si", 0.2514, 0.7486, 0.2656], ["Si", 0.4986, 0.0014, 0.2656], ["Si", 0.7514, 0.2486, 0.2656], ["Si", 0.4986, 0.5014, 0.2656], ["Si", 0.7514, 0.7486, 0.2656], ["Ge", 0.1236, 0.3736, 0.2215], ["Si", 0.3764, 0.1264, 0.2215], ["Ge", 0.1236, 0.8736, 0.2215], ["Si", 0.3764, 0.6264, 0.2215], ["Ge", 0.6236, 0.3736, 0.2215], ["Si", 0.8764, 0.1264, 0.2215], ["Ge", 0.6236, 0.8736, 0.2215], ["Si", 0.8764, 0.6264, 0.2215], ["Si", 0.9986, 0.2486, 0.1764], ["Ge", 0.2514, 0.0014, 0.1764], ["Si", 0.9986, 0.7486, 0.1764], ["Ge", 0.2514, 0.5014, 0.1764], ["Si", 0.4986, 0.2486, 0.1764], ["Ge", 0.7514, 0.0014, 0.1764], ["Si", 0.4986, 0.7486, 0.1764], ["Ge", 0.7514, 0.5014, 0.1764], ["Si", 0.1236, 0.1264, 0.1323], ["Si", 0.3764, 0.3736, 0.1323], ["Si", 0.1236, 0.6264, 0.1323], ["Si", 0.3764, 0.8736, 0.1323], ["Si", 0.6236, 0.1264, 0.1323], ["Si", 0.8764, 0.3736, 0.1323], ["Si", 0.6236, 0.6264, 0.1323], ["Si", 0.8764, 0.8736, 0.1323], ["Si", 0.0014, 0.9954, 0.0874], ["Si", 0.2551, 0.2488, 0.0892], ["Si", 0.997, 0.5046, 0.0872], ["Si", 0.2443, 0.7561, 0.0887], ["Si", 0.5026, 0.9952, 0.0885], ["Si", 0.75, 0.2507, 0.09], ["Si", 0.4921, 0.5023, 0.0899], ["Si", 0.7562, 0.7489, 0.0865], ["Ge", 0.1259, 0.3736, 0.0452], ["Si", 0.3789, 0.1203, 0.0458], ["Ge", 0.1042, 0.8519, 0.0388], ["Si", 0.3726, 0.6353, 0.046], ["Ge", 0.6094, 0.3654, 0.0485], ["Si", 0.8757, 0.128, 0.0462], ["Ge", 0.6262, 0.8697, 0.0409], ["Si", 0.8806, 0.6303, 0.038], ["Si", 0.0212, 0.2263, 0.004], ["Ge", 0.2358, 0.0023, 0.004], ["Si", 0.9888, 0.7043, 0.9734], ["Ge", 0.2347, 0.5254, 0.9993], ["Si", 0.5108, 0.227, 0.0008], ["Ge", 0.733, 0.0291, 0.9988], ["Si", 0.5154, 0.7235, 0.9991], ["Ge", 0.7189, 0.5072, 0.0052], ["O", 0.5385, 0.7067, 0.7585], ["O", 0.6791, 0.0807, 0.7328], ["O", 0.0362, 0.9933, 0.7037], ["O", 0.2224, 0.679, 0.476], ["La", 0.0563, 0.1572, 0.6548], ["O", 0.9327, 0.2114, 0.734], ["O", 0.0349, 0.8406, 0.6212], ["O", 0.5281, 0.4938, 0.5804], ["La", 0.866, 0.7605, 0.8769], ["O", 0.735, 0.1948, 0.4816], ["O", 0.1258, 0.1251, 0.9896], ["O", 0.3662, 0.5282, 0.7682], ["O", 0.887, 0.6401, 0.9415], ["O", 0.0116, 0.5131, 0.4967], ["Zr", 0.4267, 0.8786, 0.9026], ["Zr", 0.8474, 0.3731, 0.7381], ["Zr", 0.8592, 0.0327, 0.7197], ["Zr", 0.1156, 0.1652, 0.5285], ["Zr", 0.5556, 0.5139, 0.7585], ["La", 0.2505, 0.4058, 0.716], ["Zr", 0.9282, 0.401, 0.5504], ["O", 0.4407, 0.2928, 0.9618], ["La", 0.5387, 0.4437, 0.9147], ["O", 0.8488, 0.3937, 0.4526], ["Zr", 0.1247, 0.9386, 0.9028], ["O", 0.2859, 0.8905, 0.7403], ["O", 0.3813, 0.2435, 0.7833], ["O", 0.1285, 0.3987, 0.8907], ["O", 0.6435, 0.1409, 0.8211], ["O", 0.1594, 0.4045, 0.7917], ["O", 0.12, 0.1116, 0.8853], ["O", 0.0255, 0.7454, 0.7156], ["O", 0.9665, 0.5142, 0.7374], ["La", 0.8976, 0.4258, 0.9122], ["O", 0.357, 0.2864, 0.8688], ["Zr", 0.8387, 0.1248, 0.5286], ["O", 0.6162, 0.137, 0.9811], ["O", 0.1604, 0.072, 0.7876], ["O", 0.2624, 0.8401, 0.8759], ["Zr", 0.7043, 0.0936, 0.8939], ["O", 0.0154, 0.8871, 0.8553], ["O", 0.2344, 0.0244, 0.5381], ["La", 0.5449, 0.8355, 0.6857], ["O", 0.1553, 0.6759, 0.7944], ["O", 0.2638, 0.5743, 0.6491], ["La", 0.4593, 0.9511, 0.5556], ["O", 0.6741, 0.335, 0.7656], ["O", 0.2545, 0.7625, 0.5681], ["O", 0.8196, 0.642, 0.6561], ["O", 0.1152, 0.6152, 0.967], ["O", 0.8377, 0.082, 0.654], ["O", 0.7241, 0.5415, 0.7281], ["O", 0.7158, 0.0318, 0.5609], ["Zr", 0.1246, 0.908, 0.5699], ["Zr", 0.3116, 0.0765, 0.7524], ["O", 0.0028, 0.0616, 0.569], ["Zr", 0.3734, 0.1533, 0.6432], ["O", 0.0309, 0.7781, 0.5374], ["O", 0.0176, 0.5945, 0.867], ["O", 0.0031, 0.0501, 0.4867], ["La", 0.6623, 0.9362, 0.7942], ["La", 0.4118, 0.3414, 0.549], ["O", 0.2754, 0.9841, 0.947], ["O", 0.7188, 0.712, 0.4908], ["O", 0.8311, 0.2191, 0.8716], ["O", 0.5135, 0.0215, 0.4904], ["La", 0.0613, 0.8703, 0.7793], ["O", 0.8871, 0.3785, 0.8061], ["O", 0.277, 0.5178, 0.5613], ["O", 0.437, 0.009, 0.7999], ["La", 0.3644, 0.741, 0.8021], ["O", 0.4507, 0.0961, 0.7024], ["Zr", 0.3982, 0.6543, 0.6084], ["O", 0.3785, 0.3828, 0.4528], ["La", 0.2303, 0.248, 0.9297], ["La", 0.0026, 0.1775, 0.818], ["O", 0.3666, 0.8676, 0.456], ["Zr", 0.6236, 0.6028, 0.5331], ["Zr", 0.1521, 0.6371, 0.5317], ["O", 0.8606, 0.8857, 0.4572], ["O", 0.0897, 0.3066, 0.5749], ["Zr", 0.3285, 0.4094, 0.8193], ["O", 0.9937, 0.2924, 0.9592], ["O", 0.2981, 0.4886, 0.9474], ["O", 0.4971, 0.4037, 0.7095], ["O", 0.7256, 0.4776, 0.8708], ["O", 0.3791, 0.8124, 0.64], ["O", 0.5354, 0.6431, 0.6533], ["O", 0.5301, 0.4337, 0.8198], ["Zr", 0.59, 0.232, 0.7134], ["O", 0.7717, 0.8502, 0.7221], ["O", 0.963, 0.2665, 0.5096], ["Zr", 0.8585, 0.6815, 0.7204], ["O", 0.5065, 0.7929, 0.8565], ["O", 0.2321, 0.0337, 0.6294], ["O", 0.3108, 0.319, 0.622], ["O", 0.7797, 0.0055, 0.9451], ["O", 0.2444, 0.2447, 0.4913], ["O", 0.5833, 0.9755, 0.6312], ["Zr", 0.4687, 0.1585, 0.8387], ["Zr", 0.0242, 0.5564, 0.7994], ["O", 0.4426, 0.1511, 0.5799], ["O", 0.7458, 0.3168, 0.686], ["O", 0.5981, 0.2628, 0.8842], ["O", 0.8956, 0.6967, 0.7935], ["O", 0.3221, 0.5602, 0.8596], ["O", 0.5646, 0.231, 0.6465], ["O", 0.7422, 0.9402, 0.8619], ["O", 0.5267, 0.7326, 0.5614], ["O", 0.7264, 0.4218, 0.9567], ["O", 0.0203, 0.8259, 0.9428], ["La", 0.1806, 0.8307, 0.6751], ["O", 0.5993, 0.6091, 0.9821], ["Zr", 0.1817, 0.5632, 0.8992], ["Zr", 0.1688, 0.4459, 0.615], ["Zr", 0.6929, 0.1148, 0.6188], ["O", 0.0306, 0.5458, 0.5817], ["O", 0.087, 0.3746, 0.6654], ["O", 0.4594, 0.7833, 0.9561], ["Zr", 0.7086, 0.3333, 0.8323], ["La", 0.887, 0.7186, 0.5936], ["O", 0.5064, 0.0412, 0.8906], ["La", 0.6621, 0.4804, 0.6465], ["O", 0.8114, 0.262, 0.5748], ["O", 0.5353, 0.5102, 0.4878], ["O", 0.8867, 0.0074, 0.7841], ["O", 0.2441, 0.1966, 0.7003], ["O", 0.7807, 0.5338, 0.5618]]}, "definitions": "The barrier for holes is the channel's valence edge less the insulator's, and that for electrons is the insulator's conduction edge less the channel's. By our own rule, the glass's valence edge passes over one filled level for every 20 anions, which in oxides usually puts it 0.2 to 0.7 eV under the highest, and with nitrogen can put it further. Its conduction edge passes over up to as many empty levels that are spread over fewer than ten atoms.", "notes_on_the_results": {"why_null": "On silicon, melts by this potential put the conduction edges of Al₂O₃, AlN and ZrO₂ 0.9 to 1.7 eV below those from internal photoemission. Si₃Ge wasn't compared, but its faces are mostly silicon, so its barriers are left null too where the cations are mostly Al or mostly Zr."}, "run_times": ["r²SCAN and HSE06 on the channel's crystal in our DFT code (8 atoms): 120 s on 16 vCPUs (Intel Xeon).", "melt, quench and vibrations of the glass with PET-MAD, 6 runs (98 atoms): 708 to 824 s each on 4 vCPUs (Intel Xeon).", "r²SCAN relaxation of the glass in our DFT code, 6 runs (98 atoms): 171 to 575 s each on 16 vCPUs (AMD EPYC, Intel Xeon).", "levels of the glass in our DFT code, once with HSE06 and twice with dielectric-dependent PBE0, 6 runs (98 atoms): 228 to 655 s each on 16 vCPUs (AMD EPYC, Intel Xeon).", "melt and quench of the insulator on the channel with PET-MAD, 10 runs (216 atoms): 676 to 1,160 s each on 16 vCPUs (AMD EPYC, Intel Xeon).", "r²SCAN relaxation of the stack in our DFT code, 10 runs (216 atoms): 149 to 598 s each on 16 vCPUs (AMD EPYC, Intel Xeon)."]}